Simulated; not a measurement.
{"film": "amorphous In–Ga–Zn oxide (In:Ga:Zn = 1:3:2)", "defect": "one N in place of an O", "series": "N atoms in place of O in amorphous In–Ga–Zn oxide (In:Ga:Zn = 1:3:2), from site to site", "method": "Plane-wave PAW DFT in our DFT code, at the one k-point (¼, ¼, ¼) and at the film's own fixed lattice. r²SCAN found the structures, with the middle of a smooth cutoff at 330 eV in the searches and then at 540 eV. HSE06, DD-PBE0 and HISS are single points at those structures, at 510 eV. DD-PBE0 has 1/ε∞ = 0.294 of exact exchange, by the film's calculated ε∞, and HISS is a double range-separated hybrid. An even number of electrons was relaxed without spin, and then tested for a lower magnetic state in r²SCAN, but not in the hybrids. \"HSE06, relaxed\" is no single point, but has each structure converged again in HSE06. At each charge DFT relaxed starting structures about the site. Where a first round of those gave a form of the wanted sort, with an even number of electrons, a learned potential proposed more. The lowest form of that sort was taken, which needn't be the lowest in the cell. Where hops were searched, it then settled, step by step, into any lower minimum that it reaches with its charge kept, either over less than 0.2 eV or, if that minimum is no hop away, by a way no higher than its lowest hop. The film wasn't annealed about it. At −1 it's the ion N³⁻ at the chosen O's site, or within 2.5 Å of it. At 0 that N has one hole, and at +1 it's bonded to a neighbouring O, wherever the two then lie. A lone N with two holes, or one that is bonded to several O, wasn't searched. A single hole counts as trapped if two atoms have at least 0.45 of its spin in r²SCAN, by Hirshfeld's moments. r²SCAN tends to spread a hole, and to distort the film too little about it. It may find none where a hybrid would, and the hybrids' single points may bind one too weakly. That, or a missed form, would make the correlation energy U too low. A formation energy has the Fermi level at the same method's conduction edge, counts N from ½N₂ and O from ½O₂ at rest, and has Kumagai and Oba's correction for a charge's images. A level (q/q′) is the Fermi level at which those charges' lowest forms tie. Unless they say otherwise, levels are counted from the same method's conduction edge in the perfect cell, with its atoms at rest, so a positive one is in the band. The valence edge is that cell's highest filled level, and a level under it means that the holes would rather be in the band. Two charges' forms may lie at different places, and what is calculated from both then includes the energy of that move. The edges are from a 2×2×2 mesh through Γ. Electrons that spread over more than a quarter of the atoms are the band's, and give no value. Atoms' charges and spins, lengths and harmonic wavenumbers are r²SCAN's, the last with all but the defect's own atoms held. A free energy adds the ideal gases, those atoms' modes and an O₂'s spin states, less the chosen O's three modes for each O of the film that those atoms include or replace, and no other change in the film's vibrations or edges. To see whether the glass itself had relaxed, each of r²SCAN's forms was undone and relaxed, which can miss a gain. A form one hop away wasn't, and may include one. It's the end of a hop that was recorded, and others may end lower. In, Ga and Zn count as bonded to O, F or N within 2.65, 2.35 and 2.5 Å, and to Cl within 0.35 more. Two anions are bonded within 2.1 Å, or 2.3 with Cl. A metal's count of O leaves out an added O₂. Its bond to O is broken or made if it passes that length by 0.15 Å on both sides. Coordinates are in Å from the middle of the defect's anions, or from the O that has most of a lone hole, as are a form's distances to the chosen site and to other forms. The film's change leaves out any atom that is added or taken out, with its bonds.", "film's_making": "The film is modelled by 8 cubic, periodic and stoichiometric cells of 168 atoms, with no surface and no hydrogen of their own. A learned potential cooled each from a melt, at 10 K/ps from 1,900 to 700 K, at no pressure. r²SCAN relaxed the cells to zero pressure, though a cube keeps a shear stress of about 1 GPa, and aged them: it put a vacancy (neutral, and +2) or a proton at each O, or a hydride beside each metal atom, relaxed, undid that and relaxed again, and kept any form that was over 0.04 eV lower with no O–O or metal–metal bond. A wider search can still find lower ones. A sputtered or ALD film isn't made so, and its structure may differ.", "known_errors": "At 30 sites of ten such defects in three compositions, r²SCAN's search was repeated with up to twice the starts and other random shakes. Of their 55 forms, 51 kept their energy within 0.05 eV. The other four differed by 0.3 to 0.5 eV (20 to 35% of r²SCAN's mean gap), two each way, so a search can miss a lower form. In cells four times as large, relaxed again in r²SCAN at the lower cutoff and with no new search, 55 formation energies moved by 0.13 eV, and 39 levels by 0.12 (root mean squares; both about 9% of that gap). Those of charged added O, of two holes and of two trapped electrons moved by up to 0.5. At the same structures, 16 r²SCAN levels differed in VASP by 0.04 eV, and 47 formation energies by 0.08 (root mean squares; 3 and 6% of that gap). From each method's conduction edge, 27 two-electron levels of added O, and of N, F or Cl in an O's place, lay on average 0.60 eV higher in r²SCAN than in the RPA with G₀W₀'s edge, and 0.42 higher in HSE06 (20 and 14% of G₀W₀'s gap). DD-PBE0's and HISS's differed from the RPA's by 2 and 4% of it (root mean squares).", "lab_check": "No energy or level of this defect in an amorphous film was compared with a measurement, so those and their trends with composition are unchecked. In crystals, the enthalpies of making Zn₃N₂, GaN and InN from their metals' oxides and N₂, with O₂ given off, were compared with measured ones, at 298 K and with r²SCAN's harmonic modes. HSE06's were 8% too low (0.39 eV for each N; a root mean square), which misses our bar of 0.2 eV, DD-PBE0's 8%, r²SCAN's 6% and HISS's 3%. HSE06's changes between metals were off by 22% of the measured changes, within our bar of 50%. In crystalline ZnO, the (0/−1) level's depth under the conduction edge was compared with a measured optical threshold. HSE06's was 45% too shallow (0.95 eV), which misses our bar of 0.3 eV, r²SCAN's 72%, DD-PBE0's 30% and HISS's 27%, though a threshold can overstate a level's depth. There HSE06 puts most of the neutral form's hole on N, as is observed. The level's change between oxides is unchecked. HSE06's gap of amorphous InGaZnO₄ is 21% under measured ones, and DD-PBE0's and HISS's are 8 to 9% over.", "cell": {"atoms": "In12 Ga36 Zn24 O96", "side_Å": 12.89, "film's_density_g/cm³": 5.48}, "site": "cell 5, site 78 (InGaZn2), an O that was chosen at random, apart from its cell's others", "that_O_in_the_perfect_film": {"its_metals_(and_how_many_O_each_has)": "Ga at 1.79 Å (4 O), Zn at 1.94 Å (4 O), Zn at 2.10 Å (5 O), In at 2.41 Å (6 O)", "Bader_charge_e": -1.31, "electron's_potential_energy_over_the_mean_at_O_eV": 0.16, "atoms_within_3.5_Å_of_it_xyz": "O 0.00 0.00 0.00; Ga -0.63 1.57 0.60; Zn -1.12 -1.28 -0.94; Zn 1.13 -1.41 1.05; In 2.11 0.89 -0.75; O 0.61 2.45 -0.55; O -0.05 -2.63 -0.02; O 2.49 0.11 1.18; O 0.00 1.91 2.32; O 2.47 -1.07 -1.46; O 0.38 -1.05 2.98; O -0.43 -1.59 -2.73; O -1.94 2.51 -0.36; O -2.98 -1.03 -0.52"}, "cell's_gap_eV": {"r²SCAN": 1.63, "HSE06": 2.81, "DD-PBE0": 3.96, "HISS": 3.77, "HSE06, relaxed": 2.85}, "calculated_static_permittivity_in_the_correction": 11.3, "charges": [{"charge": "+1", "starting_structures": "42, of which 1 shared their charge with a band, or had no bond to hold it", "it_is": "N bonded to an O", "bonds": ["O–N at 1.478 Å"], "its_anions": [{"atom": "O", "its_metals_(and_how_many_O_each_has)": "Ga at 1.99 Å (5 O), Zn at 2.02 Å (5 O)", "Bader_charge_e": -0.87}, {"atom": "N", "its_metals_(and_how_many_O_each_has)": "Zn at 1.88 Å (2 O), Ga at 1.90 Å (3 O), Zn at 2.08 Å (3 O)", "Bader_charge_e": -0.87}], "from_the_chosen_site_Å": 2.34, "film's_change": {"furthest_move": "O by 1.40 Å", "move_over_0.5_Å": "5 O, 3 Ga, 1 In and 1 Zn", "bonds_broken": "1 In–O, 3 Ga–O and 2 Zn–O", "bonds_made": "1 In–O, 3 Ga–O and 2 Zn–O"}, "atoms_within_3.5_Å_xyz": "O -0.70 0.18 -0.14; N 0.70 -0.18 0.14; Zn 1.30 -1.20 -1.33; Ga 1.63 1.48 0.28; Zn 0.72 -1.28 1.90; Ga -2.15 0.15 1.23; Zn -1.42 1.69 -1.27; O -0.82 -0.26 2.44; O 0.57 2.67 -0.71; O -3.02 1.11 -0.16; O -0.96 0.95 -3.01; O 2.39 -2.52 -0.37", "its_own_atoms'_wavenumbers_cm⁻¹": [848, 654, 609, 466, 372, 246], "highest_filled_Kohn–Sham_level,_where_it's_over_the_valence_edge_and_lies_at_the_defect,_from_the_conduction_edge_eV": {"r²SCAN": -1.3, "HSE06": -2.36, "DD-PBE0": -3.47, "HISS": -3.22, "HSE06, relaxed": -2.31}, "formation_energy_eV": {"r²SCAN": 5.48, "HSE06": 5.71, "DD-PBE0": 6.25, "HISS": 6.38, "HSE06, relaxed": 5.73}, "of_which_the_images'_correction_in_r²SCAN_eV": 0.05, "to_add_for_a_free_energy_eV": {"against": "1 bar of N₂ and 0.2 bar of O₂"}}, {"charge": "0", "starting_structures": "8, of which 1 shared their charge with a band, or had no bond to hold it", "its_anions": [{"atom": "N", "its_metals_(and_how_many_O_each_has)": "Ga at 1.85 Å (3 O), Zn at 1.91 Å (3 O), Zn at 2.14 Å (4 O), In at 2.35 Å (5 O)", "Bader_charge_e": -1.24, "spin": 0.6}], "atoms_with_at_least_0.1_of_the_hole's_spin": [{"atom": "N", "its_metals_(and_how_many_O_each_has)": "Ga at 1.85 Å (3 O), Zn at 1.91 Å (3 O), Zn at 2.14 Å (4 O), In at 2.35 Å (5 O)", "Bader_charge_e": -1.24, "spin": 0.6, "is_the_defect's_own_atom": true}, {"atom": "O", "its_metals_(and_how_many_O_each_has)": "Zn at 1.92 Å (4 O), Zn at 1.98 Å (3 O), Zn at 2.00 Å (4 O), Zn at 2.00 Å (4 O)", "Bader_charge_e": -1.25, "spin": 0.12, "from_the_first_Å": 2.6, "is_the_defect's_own_atom": false}], "from_the_chosen_site_Å": 0.11, "film's_change": {"furthest_move": "O by 0.11 Å"}, "atoms_within_3.5_Å_xyz": "N 0.00 0.00 0.00; Ga -0.70 1.54 0.75; Zn -1.13 -1.25 -0.90; Zn 1.15 -1.40 1.15; In 2.09 0.85 -0.64; O 0.56 2.42 -0.43; O -0.10 -2.59 0.13; O 2.52 0.08 1.29; O 2.49 -1.09 -1.40; O -0.03 1.92 2.45; O -0.46 -1.71 -2.65; O -1.98 2.52 -0.23; O -3.02 -1.12 -0.43; O 0.36 -1.04 3.07; Ga 1.33 -2.00 -2.50", "formation_energy_eV": {"r²SCAN": 4.72, "HSE06": 4.9, "DD-PBE0": 4.95, "HISS": 5.07, "HSE06, relaxed": 4.89}}, {"charge": "−1", "starting_structures": "22", "it_is": "a nitride ion", "its_anions": [{"atom": "N", "its_metals_(and_how_many_O_each_has)": "Ga at 1.81 Å (3 O), Zn at 1.90 Å (3 O), Zn at 1.95 Å (3 O), Zn at 2.05 Å (4 O)", "Bader_charge_e": -1.55}], "from_the_chosen_site_Å": 0.9, "film's_change": {"furthest_move": "O by 0.86 Å", "move_over_0.5_Å": "1 O and 1 Zn", "bonds_broken": "1 Zn–O", "bonds_made": "1 Ga–O"}, "atoms_within_3.5_Å_xyz": "N 0.00 0.00 0.00; Ga -0.13 1.81 0.04; Zn -0.74 -0.74 -1.59; Zn 1.68 -0.87 0.50; Zn -0.93 -0.79 1.65; O 0.96 -0.61 2.55; O 0.38 -2.41 -1.49; O -2.49 0.49 1.54; O 0.51 2.36 1.75; O -2.70 -0.71 -1.22; O 1.15 2.62 -1.14; O 2.97 0.67 0.61; O -1.22 -2.69 1.39; O -1.41 2.88 -0.97; In 2.86 1.31 -1.37; Ga 1.14 1.16 3.05; Zn -0.90 -3.35 -0.38", "its_own_atoms'_wavenumbers_cm⁻¹": [748, 622, 438], "highest_filled_Kohn–Sham_level,_where_it's_over_the_valence_edge_and_lies_at_the_defect,_from_the_conduction_edge_eV": {"r²SCAN": -0.87, "HSE06": -1.85, "DD-PBE0": -2.93, "HISS": -2.61, "HSE06, relaxed": -1.93}, "formation_energy_eV": {"r²SCAN": 4.08, "HSE06": 3.87, "DD-PBE0": 3.45, "HISS": 3.75, "HSE06, relaxed": 3.84}, "of_which_the_images'_correction_in_r²SCAN_eV": 0.14, "to_add_for_a_free_energy_eV": {"against": "1 bar of N₂ and 0.2 bar of O₂", "100 °C": -0.04}}], "between_the_charges'_forms_in_r²SCAN_Å": {"+1 and 0": 2.4, "+1 and −1": 1.9, "0 and −1": 1.0}, "levels_from_the_conduction_edge_eV": {"(+1/−1)": {"r²SCAN": -0.7, "HSE06": -0.92, "DD-PBE0": -1.4, "HISS": -1.31, "HSE06, relaxed": -0.95}, "(+1/0)": {"r²SCAN": -0.75, "HSE06": -0.8, "DD-PBE0": -1.31, "HISS": -1.3, "HSE06, relaxed": -0.84}, "(0/−1)": {"r²SCAN": -0.64, "HSE06": -1.03, "DD-PBE0": -1.49, "HISS": -1.32, "HSE06, relaxed": -1.05}}, "those_levels_over_the_valence_edge_eV": {"(+1/−1)": {"r²SCAN": 0.93, "HSE06": 1.89, "DD-PBE0": 2.56, "HISS": 2.46, "HSE06, relaxed": 1.91}, "(+1/0)": {"r²SCAN": 0.88, "HSE06": 2.01, "DD-PBE0": 2.65, "HISS": 2.47, "HSE06, relaxed": 2.01}, "(0/−1)": {"r²SCAN": 0.99, "HSE06": 1.78, "DD-PBE0": 2.47, "HISS": 2.45, "HSE06, relaxed": 1.8}}, "correlation_energy_U,_the_second_electron's_level_less_the_first's_eV": {"r²SCAN": 0.11, "HSE06": -0.23, "DD-PBE0": -0.18, "HISS": -0.02, "HSE06, relaxed": -0.21}, "stablest_of_these_charges_at_the_conduction_edge,_before_any_hop": {"r²SCAN": "−1", "HSE06": "−1", "DD-PBE0": "−1", "HISS": "−1", "HSE06, relaxed": "−1"}, "those_methods_agree_on_it": true, "formation_energy_of_this_site's_bare_vacancy,_before_any_settling_elsewhere,_by_charge_eV": {"+2": {"r²SCAN": 4.02, "HSE06": 4.44, "DD-PBE0": 5.49, "HISS": 5.55, "HSE06, relaxed": 4.5}, "0": {"r²SCAN": 2.99, "HSE06": 2.81, "DD-PBE0": 2.91, "HISS": 3.22, "HSE06, relaxed": 2.81}}, "energy_of_filling_it_from_½N₂,_with_electrons_at_the_conduction_edge_eV": {"from charge 0 to −1": {"r²SCAN": 1.09, "HSE06": 1.05, "DD-PBE0": 0.54, "HISS": 0.53, "HSE06, relaxed": 1.02}, "from charge +2 to −1": {"r²SCAN": 0.06, "HSE06": -0.57, "DD-PBE0": -2.04, "HISS": -1.8, "HSE06, relaxed": -0.66}}, "repeats": [{"method": "Exact exchange with RPA correlation in our DFT code, on r²SCAN's orbitals, with a screening cutoff of 200 eV and at the same k-point and structures. The program warns of so coarse a mesh, but in one InGaZnO₄ cell a 2×2×2 one moved a level and two barriers of vacancies or H by under 0.01 eV (about 1% of a barrier). The gap and the edge are G₀W₀'s, on r²SCAN, with a 2×2×2 mesh and a screening cutoff of 100 eV, and the images' correction is r²SCAN's.", "cell's_gap_eV": 3.42, "level_(+1/−1)_from_the_conduction_edge_eV": -1.43}], "notes": ["At charge +1, the film doesn't go back once the defect is undone, but in r²SCAN stays 0.22 eV over where it began."], "note_on_the_runs": "A run of rough relaxations has up to four, with the time of all and the steps of the longest.", "run_times": ["rough r²SCAN relaxations of a search, in our DFT code, 35 runs (168 atoms): 81 to 1,827 s each on 4 vCPUs (AMD EPYC, Intel Xeon).", "relaxations with a learned potential, and not DFT, 2 runs (168 atoms): 6 to 7 s each on one shared H100.", "r²SCAN relaxation and single point, in our DFT code, 6 runs (168 atoms): 201 to 505 s each on 8 vCPUs (AMD EPYC, Intel Xeon).", "single points in HSE06, DD-PBE0, HISS, with the search for lower states, in our DFT code, 3 runs (168 atoms): 47 to 122 s each on one H100.", "HSE06 relaxation and single point, in our DFT code, 3 runs (168 atoms): 23 to 56 s each on one H100.", "r²SCAN force constants by finite differences, in our DFT code, 3 runs (168 atoms): 217 to 634 s each on 8 vCPUs (AMD EPYC, Intel Xeon).", "the molecule N₂ in each method, with its modes, in our DFT code (2 atoms): 301 s on 8 vCPUs (Intel Xeon).", "the molecule O₂ in each method, in our DFT code (2 atoms): 68 s on one H200.", "single point with r²SCAN, then GW, in our DFT code (168 atoms): 36 s on one H200.", "single point with r²SCAN, then the RPA, in our DFT code, 2 runs (168 atoms): 92 to 93 s each on one H100.", "rough r²SCAN relaxations of a search, in our DFT code (168 atoms): 69 s on 8 vCPUs (AMD EPYC).", "single points in HSE06, DD-PBE0, HISS, with the search for lower states, in our DFT code (168 atoms): 50 s on one H200.", "HSE06 relaxation and single point, in our DFT code (168 atoms): 25 s on one H200.", "single points in r²SCAN, HSE06, DD-PBE0, HISS, with the search for lower states, in our DFT code (168 atoms): 118 s on one H200.", "single points in HSE06, with the search for lower states, in our DFT code (168 atoms): 45 s on one H100."]}